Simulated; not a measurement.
{"formula": "Cs4TeO5", "space_group": "I4", "property": "spin–orbit splittings at the band edges", "method": {"name": "r²SCAN with spin–orbit coupling", "program": "dft", "known_error": "In our tests on 11 semiconductors with no atom heavier than tellurium, r²SCAN's split-off energies were typically 5% under the measured ones (in Carrier and Wei, arXiv:cond-mat/0403409), while its gaps are usually too narrow, and its spin splittings have had only one test against measurement (Sakano et al., arXiv:1205.3005)."}, "notes": ["The bands, and so the gap, were made self-consistent with spin–orbit coupling, with no atom moved.", "The remaining notes are on the crystal's structure and ground state.", "The gap in r²SCAN is typically 20 to 30% too narrow, by our tests."], "values": {"r²SCAN_gap_without_the_coupling_eV": 2.44, "r²SCAN_gap_with_the_coupling_eV": 2.44, "valence_top_at": "Γ", "conduction_bottom_at": "Γ", "valence_spin_splitting_meV": 0, "valence_spin_splitting_coefficient_α_eV_Å": "under 0.05", "conduction_spin_splitting_meV": 0, "conduction_spin_splitting_coefficient_α_eV_Å": "under 0.05"}, "structure": {"cell": {"a": 8.844, "c": 6.099}, "sites": [["Cs", "8c", 0.0978, 0.2992, 0], ["Te", "2a", 0, 0, 0.4675], ["O", "2a", 0, 0, 0.1624], ["O", "8c", 0.0703, 0.2012, 0.5273]], "relaxed_in": "r²SCAN", "starting_structure": "a calculated one from the Open Quantum Materials Database"}, "ground_state": {"method": "r²SCAN", "program": "dft", "energy_above_hull_meV_per_atom": 0, "magnetic_order": "none"}, "notes_on_the_results": {"notes": ["Without the coupling, neither edge is a threefold level that lies clear of the other bands, so no split-off energy is given.", "Spins at the valence edge: the band's two branches lie within 1 meV of each other. Near Γ they have no splitting that is linear in k, or one with a coefficient under 0.05 eV Å.", "Spins at the conduction edge: the band's two branches lie within 1 meV of each other. Near Γ they have no splitting that is linear in k, or one with a coefficient under 0.05 eV Å. The fit gives about 0.007, which is too small to be resolved here.", "The remaining notes are on the crystal's structure and ground state.", "An estimate puts this formula's other structure higher. It rests on a stored DFT result in the DFT code's r²SCAN+rVV10, shifted by a fit to the scale of the DFT code's r²SCAN. Only the shift depends on a structure that a learned potential relaxed."]}, "run_times": {"this_property": ["r²SCAN+SOC single point with band energies (10 atoms, 45 k-points, with a search for the band edges over many further k-points): 51 s on 16 vCPUs (Intel Xeon)."]}}